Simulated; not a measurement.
{"formula": "InAs", "space_group": "F-43m", "property": "phonon-limited carrier mobility", "of": {"carriers": "holes"}, "method": {"name": "An attempt at the Boltzmann equation with all phonons and electron–phonon matrix elements in PBEsol at the structure given", "program": "ABINIT 10.8.3"}, "caution": "Some of these results are doubtful; see the notes after them.", "values": {"drift_mobility_300K_cm2_per_V_s": null}, "structure": {"cell": {"a": 6.083}, "sites": [["In", "4a", 0, 0, 0], ["As", "4c", 0.25, 0.25, 0.25]], "relaxed_in": "r²SCAN+rVV10", "starting_structure": "a measured one from the Crystallography Open Database"}, "measured": ["The measured static permittivity is 15.15, at 4 K, by infrared spectroscopy (quoted by Young and Frederikse, Journal of Physical and Chemical Reference Data, 1973).", "The measured electronic permittivity is 12.25, at 300 K (quoted by Skelton et al., arXiv:2005.00277, 2020).", "The measured hole mobility is 450 cm²/(V s), at room temperature (quoted on the web site sites.ecse.rpi.edu).", "A static permittivity can change greatly with temperature where a phonon is soft.", "Defects scatter too, so a real sample's value tends to lie below a perfect crystal's."], "ground_state": {"method": "r²SCAN+rVV10", "program": "our DFT code", "energy_above_hull_meV_per_atom": 0, "magnetic_order": "none"}, "notes_on_the_results": {"notes": ["No value is given, since we calculate the scattering in PBEsol, in which this crystal's valence and conduction bands overlap or lie under 0.1 eV apart, or else meet once spin–orbit coupling is added.", "The remaining notes are on the crystal's structure and ground state.", "In r²SCAN+rVV10, a gap as narrow as this crystal's is often half the real one, or less."], "on_the_method": {"known_error": "It leaves out defects, dopants, polarons and two-phonon scattering, and our tests, in which ten mobilities came out 0.7 to 3.2 times those measured, had no run that failed a check, as this one did."}}, "run_times": {"this_property": ["ABINIT, PBEsol search for band valleys with its ground state (2 atoms): 20 s on 32 vCPUs (AMD EPYC)."]}}